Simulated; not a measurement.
{"formula": "CsI", "space_group": "Pm-3m", "property": "the optical frequencies, with the atoms that move in each", "method": {"name": "lattice dynamics at Γ, starting from the crystal as relaxed in vdW-DF2", "program": "VASP 6.6.1", "run_in": "vdW-DF2", "as_run": ["VASP calculated the vibrations at Γ from displacements in vdW-DF2, for the relaxed crystal."], "in_general": "The harmonic frequencies at the zone centre of the primitive cell are calculated in the ground state's own method and magnetic order, for a metal or an insulator. They leave out the longitudinal shift, anharmonicity and the rest of the zone, so they can't show that a crystal is stable. Against 15 or more crystals' measurements, r²SCAN's and HSE06's highest frequency was typically 2 or 3% off, more if soft. Our DFT code gives the force constants, or VASP the forces on displaced atoms, from which our own scripts take them. The scripts impose the crystal's symmetry and the acoustic sum rule, and find the modes."}, "notes": ["VASP calculated the vibrations at Γ from displacements in vdW-DF2, for the relaxed crystal."], "values": {"lowest_optical_vibration_at_Γ_in_cm⁻¹": 57, "highest_vibration_at_Γ_without_the_longitudinal_shift_in_cm⁻¹": 57}, "structure": {"cell": {"a": 4.692}, "sites": [["Cs", "1a", 0, 0, 0], ["I", "1b", 0.5, 0.5, 0.5]], "relaxed_in": "vdW-DF2", "starting_structure": "a measured one from the Crystallography Open Database"}, "notes_on_the_results": {"notes": ["Optical vibrations at Γ in cm⁻¹: 57 (×3). Its kinetic energy is 51% I and 49% Cs. In a polar crystal these are the transverse frequencies.", "Each element's frequency in cm⁻¹, if one of its atoms moved in every primitive cell, all in step, with the other atoms held, as a root mean square over sites and directions: Cs 40 and I 41. The root mean square of all the frequencies at Γ, with the three acoustic ones as zero, is 40 cm⁻¹."]}, "run_times": {"this_calculation": ["VASP, vdW-DF2 forces in one displaced cell for Γ phonons, 2 runs (2 atoms, 5×5×5 k-mesh): 44 to 54 s each on 16 vCPUs (AMD EPYC)."]}}